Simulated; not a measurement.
{"formula": "AgTaO3", "space_group": "R-3c", "property": "point defect", "of": {"defect": "Ag on Ta's site"}, "method": {"name": "r²SCAN supercell at one k-point, searched from several starting structures in PBEsol, corrected for its size, and set against HSE06's band edges", "program": "VASP 6.6.1, with our DFT code for the band edges and the permittivity, and pydefect 0.10.1 for the correction"}, "notes": ["The remaining notes are on the crystal's structure and ground state.", "r²SCAN puts Cu's and Ag's filled d levels too high, so such a compound's gap is typically 0.8 to 1.5 eV too narrow, and can close."], "caution": "Some of these results are doubtful; see the notes after them.", "values": {"host_band_gap_eV": 3.37, "stable_charges": null, "transition_levels": [{"charges": "+3/+2", "above_valence_band_eV": null, "below_conduction_band_eV": null}, {"charges": "+2/+1", "above_valence_band_eV": null, "below_conduction_band_eV": null}, {"charges": "+1/-2", "above_valence_band_eV": null, "below_conduction_band_eV": null}, {"charges": "-2/-3", "above_valence_band_eV": null, "below_conduction_band_eV": null}, {"charges": "-3/-4", "above_valence_band_eV": 2.07, "below_conduction_band_eV": 1.31}], "formation_energy_with_fermi_level_at_valence_band_top_eV": {"+3": null, "+2": null, "+1": null, "-2": null, "-3": 6.64, "-4": 8.71}, "formation_energy_with_fermi_level_in_mid_gap_eV": 1.58, "growth_for_these_energies": {"chemical_potentials_from_elements_at_0_K_eV": {"Ag": -0.05, "Ta": -9.98}, "in_equilibrium_with": ["solid Ag₂Ta₄O₁₁ from the Materials Project", "solid Ag₃O from the Materials Project"]}, "unpaired_electrons": {"+3": 3, "+2": 4, "+1": null, "-2": 2, "-3": 1, "-4": 0}}, "structure": {"cell": {"a": 5.522, "c": 13.763}, "sites": [["Ag", "6a", 0, 0, 0.25], ["Ta", "6b", 0, 0, 0], ["O", "18e", 0.442, 0, 0.25]], "relaxed_in": "r²SCAN", "starting_structure": "a calculated one from the Materials Project"}, "ground_state": {"method": "r²SCAN", "program": "our DFT code", "energy_above_hull_meV_per_atom": 0, "magnetic_order": "none"}, "notes_on_the_results": {"notes": ["Charges from +4 to −4 were calculated, in a supercell of 60 atoms whose images lie 9.6 Å apart. There, at one mean-value k-point, away from Γ, VASP relaxed 34 defect structures with PBEsol, and then, with r²SCAN, the best at each charge that the defect held. A relaxation stops, often at its first step in the second functional, once it is predicted to gain under 4 meV more in the first or 8 meV in the second, and that gain is counted. One that runs out of steps may have up to 50 meV left. The size correction (after Kumagai and Oba) uses a static permittivity taken as over 200. In our DFT code's perturbation theory with r²SCAN a polar vibration is too near zero in frequency to fix the permittivity, and that vibration is taken as real and very soft.", "Aligned by the mean electrostatic potential, HSE06's valence-band top lies 0.84 eV below r²SCAN's, and its conduction-band bottom 0.28 eV above r²SCAN's, whose gap is 2.25 eV with the supercell's settings. These values leave out spin–orbit coupling, which narrows the ground state's gap by 0.06 eV. Unless it is said below, a deep level stays put while those edges move, so its depth changes by that edge's shift.", "At a charge of +4 the hole has a wide orbital made of the band's own states, so that hole's energy is counted from the valence-band top, and moves with it from r²SCAN to HSE06. It isn't clear whether one of its orbitals shifts with a band edge from r²SCAN to HSE06, which leaves its level (+4/+3) unsettled.", "At a charge of −4, it has 6 O at 2.25 to 2.29 Å, where Ta had 6 O at 1.99 Å. At a charge of −3, with one unpaired electron and 52% of the atoms' spin on one Ag, it has 6 O at 2.13 to 2.30 Å, where Ta had 6 O at 1.99 Å. At a charge of −2, with two unpaired electrons and 41% of the atoms' spin on one Ag, it has 6 O at 2.13 Å, where Ta had 6 O at 1.99 Å. At a charge of +1, with five unpaired electrons and 58% of the atoms' spin on three Ag and four O, it has 6 O at 2.16 Å, where Ta had 6 O at 1.99 Å. At a charge of +2, with four unpaired electrons and 69% of the atoms' spin on four Ag and four O, it has 6 O at 2.14 to 2.20 Å, where Ta had 6 O at 1.99 Å.", "By these energies the crystal can't form from O₂ at 1000 K and 1 bar (−1.10 eV for O), so the growth that needs the least of that gas is taken, whether or not it is the best.", "The following capture's numbers are only for information, and aren't settled, since the energy of one of its two charges isn't. At a charge of −2 the defect can capture an electron from the conduction-band bottom, which frees 1.97 eV. The atoms then move, by 2.4 amu^½ Å in mass-weighted distance, and give 0.78 eV to phonons, so the emission peaks at 1.19 eV. Of that relaxation, 0.34 eV is the correction for the cell's size, mostly for the ions' polarisation beyond it. The motion and its forces are only those within the cell. By the forces that set off that motion, the phonons' mean energy is 78 meV, and so the Huang–Rhys factor is 10.0. That makes the band 0.58 eV wide at half its height in the cold, and 0.61 eV at 300 K. The two states' parabolas cross 0.45 eV up, which is the classical barrier to capture without light. Any error in HSE06's gap passes into these energies. Stiff modes rule the phonons' mean energy, so the Huang–Rhys factor is a lower bound. This isn't the light of a transition within Ag's own d or f shells, which wasn't calculated. In our tests in GaN, this method's emission peaks were 0.15 to 0.9 eV too low.", "Where Ag has a partly filled d or f shell, its levels are less sure, since r²SCAN misplaces such a shell. The spin isn't settled, since with three unpaired electrons the charge of +1 lies only about 0.07 eV higher than with five.", "This method gives each carrier all of its band edge's move from r²SCAN to HSE06, or none of it, though a carrier may really take a part. Carriers that several atoms near the defect share are given none, which may leave the calculated state too low at a charge of +4, +3, +2, +1, 0, −1, −2 and −3. Carriers in a wide orbital are given all of it, which raises the calculated state by 0.8 eV at a charge of +4, and may be too much. So the energy at a charge of +4, +3, +2, +1, 0, −1 or −2 turns on that, and isn't settled. That leaves the list of stable charges and the levels (+4/+3), (+3/+2), (+2/+1), (+1/−2) and (−2/−3) unsettled.", "The energy at a charge of +4 turns on whether one of its orbitals shifts with a band edge from r²SCAN to HSE06, so neither that nor its levels are settled. Whether a charge more positive than +3 is stable isn't known, since that turns on an energy that this method can't give.", "These numbers aren't settled, and are only for information. The charges that came out stable are +4, +3, +2, +1, −2, −3 and −4. With the Fermi level at the valence-band top, the formation energy came out at 0.12 eV at a charge of +4, 0.34 eV at +3, 1.27 eV at +2, 2.26 eV at +1, 3.52 eV at 0, 4.36 eV at −1 and 5.24 eV at −2. Counted from the valence-band top, the runs put the level (+4/+3) at 0.22 eV, the level (+3/+2) at 0.93 eV, the level (+2/+1) at 0.99 eV, the level (+1/−2) at 0.99 eV and the level (−2/−3) at 1.40 eV.", "With the Fermi level less than 1.20 eV below the conduction-band bottom its energy is below zero, so it would form until it had pushed the Fermi level back.", "Its structure at a charge of +3 isn't described here, and may differ by bonds that are broken or made. Each charge's spin was chosen at a k-point that splits degenerate levels, and in PBEsol unless another came close there, so a higher one may be the true one. Only the nearest neighbours are listed, so longer bonds may be left out. In such a compound of Ta, HSE06's gap may be too wide as well as too narrow, and the levels' depths err with it. The edges' error also passes into the formation energies of charged states, and of those with a shallow or localised carrier."], "on_the_method": {"known_error": "This sort of defect wasn't checked systematically, but donors' levels deeper than 0.1 eV were 0.4 eV from measured ones on average, and anion vacancies' 0.6 eV; formation energies were 0.5 eV off for Schottky and Frenkel pairs, nearly all in halides, and a like calculation of neutral oxygen vacancies was 0.8 eV off."}}, "run_times": {"this_property": ["Our DFT code, HSE06 single point with band energies (10 atoms, 4×4×4 k-mesh, bands at 2 k-points): 22 s on 16 vCPUs (AMD EPYC).", "Our DFT code, r²SCAN single point with band energies (10 atoms, 196 k-points, bands at 4 k-points): 9 s on 4 vCPUs (AMD EPYC).", "Our DFT code, r²SCAN DFPT Γ-point phonons, permittivity and Born charges with their ground state (10 atoms, 5×5×5 k-mesh, further k-points of its own for the field's response): 20 s on 16 vCPUs (AMD EPYC).", "Our DFT code, r²SCAN DFPT Γ-point phonons with their ground state (10 atoms, 8×8×8 k-mesh): 35 s on 16 vCPUs (AMD EPYC).", "pydefect, finite-size charge corrections, 44 runs: 2 to 4 s each on 4 vCPUs, summing to 97 s.", "Its runs, timed or not, include those on the perfect crystal, and any on an element, but not those behind its hull of competing phases."]}}